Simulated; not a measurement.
{"formula": "SrSn3S4", "space_group": "Pm", "property": "band gap under pressure", "method": {"name": "r²SCAN+rVV10, from cells of slightly less and more volume with the shape and atoms relaxed, at 0 K", "program": "dft", "known_error": "In our tests of r²SCAN on nine mostly stiff crystals without moments, the gap's dE/d ln V was on average 1.0 eV from the measured one and its dE/dP 7 meV per GPa, though a soft crystal's error per GPa can be many times that."}, "notes": ["The slopes leave out spin–orbit coupling, which can change them."], "caution": "The crystal's structure or ground state is in some doubt; see the notes after the results.", "values": {"gap_slope_with_pressure_meV_per_GPa": -71.4, "gap_slope_with_log_volume_eV": 2.88, "least_direct_gap_slope_with_log_volume_eV": 1.34, "hydrostatic_bulk_modulus_GPa": 40.3}, "structure": {"cell": {"a": 4.332, "b": 4.044, "c": 11.374, "beta": 92.04}, "sites": [["Sr", "1a", 0, 0, 0], ["Sn", "1a", 0.2075, 0, 0.5103], ["Sn", "1b", 0.5227, 0.5, 0.7302], ["Sn", "1b", 0.7185, 0.5, 0.2417], ["S", "1a", 0.3308, 0, 0.2518], ["S", "1a", 0.9171, 0, 0.7372], ["S", "1b", 0.4901, 0.5, 0.956], ["S", "1b", 0.8238, 0.5, 0.4628]], "relaxed_in": "r²SCAN+rVV10", "starting_structure": "a calculated one from the Open Quantum Materials Database"}, "ground_state": {"method": "r²SCAN+rVV10", "program": "dft", "energy_above_hull_meV_per_atom": 32, "band_gap_eV": 0.87, "band_gap_with_spin_orbit_eV": 0.82, "magnetic_order": "none"}, "notes_on_the_results": {"notes": ["With 2% less and more volume (steps of 0.02 in ln V), and the shape and atoms relaxed, the pressure changes by +0.85 and −0.76 GPa, which is a bulk modulus of 40.3 GPa. Each 1% of volume changes a by 0.48%, b by 0.16% and c by 0.37%, and the angles too.", "The r²SCAN+rVV10 gap changes by −56 meV when squeezed and by +59 meV when stretched, so dE/d ln V is 2.88 eV and dE/dP is −71.4 meV per GPa.", "The least direct gap changes by −30 meV when squeezed and by +24 meV when stretched, so its dE/d ln V is 1.34 eV and its dE/dP is −33.2 meV per GPa.", "The remaining notes are on the crystal's structure and ground state.", "At its size, the gap in r²SCAN+rVV10 is typically 20 to 40% too narrow, by our tests, and can be under half the real one."]}, "run_times": {"this_property": ["r²SCAN+rVV10 relaxation in a fixed cell, 7 runs (8 atoms, 196 k-points): from 14 s (3 steps) to 32 s (6 steps) on 16 vCPUs (AMD EPYC), summing to 2.7 min.", "r²SCAN+rVV10 single point with band energies, 3 runs (8 atoms, 50 k-points): from 18 s (bands at 62 k-points) to 20 s (bands at 61 k-points) on 4 vCPUs (AMD EPYC), summing to 57 s.", "Together these used 47 vCPU-minutes."]}}